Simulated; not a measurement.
{"formula": "Ti3Ta3Sb2", "space_group": "R32", "property": "optical response and colour of a metal", "method": {"name": "r²SCAN", "program": "dft", "known_error": "In our tests on 21 metals, its reflectance near 633 nm missed the measured one by 4 percentage points in the median, but by 19 to 28 in copper, TiN and AuAl₂, and in an earlier test by 38 in VN."}, "notes": ["The spectrum is that of independent particles, without local fields or spin–orbit coupling. The free electrons' damping isn't calculated, but taken as 0.1 eV. The transitions between bands are smeared by 0.1 eV, and their lifetimes, which would smooth peaks and dips, are left out.", "A reflectance is a flat surface's at normal incidence, and the colour is that of its mirror reflection in daylight. They and ε are means over polarisations. The film is free-standing and has that mean ε, and the sunlight is AM1.5G. The sphere is far smaller than the wavelength, and a value for a range is a mean over photon energy.", "The lowest plasmon is taken as the first energy at which ε₁ rises through zero with an ε₂ under 2, or under 5 if that zero is sharp. The strongest peak of energy loss can lie far higher. Over 8 eV ε₁ often grazes zero, so the plasmon can be many eV wide, and another zero could have counted. Its energy hasn't been tested against measurement."], "structure": {"cell": {"a": 7.417, "c": 9.024}, "sites": [["Ti", "9d", 0.7394, 0, 0], ["Ta", "9e", 0.2438, 0, 0.5], ["Sb", "6c", 0, 0, 0.241]], "relaxed_in": "r²SCAN", "starting_structure": "a calculated one from the Open Quantum Materials Database"}, "values": {"unscreened_plasma_energy_of_free_electrons_eV": 3.53, "polarisation_of_plasmon_and_onset": "none, as they are those of the mean ε", "lowest_plasmon_eV": 19.31, "interband_onset_eV": null, "reflectance_percent": {"450 nm": 52, "550 nm": 55, "633 nm": 54, "650 nm": 54}, "permittivity_at_633_nm": {"ε1": 3.9, "ε2": 23}, "interband_ε2": {"0.5 eV": 75, "0.75 eV": 36, "1 eV": 24, "1.25 eV": 28, "1.5 eV": 31, "2 eV": 24, "3 eV": 16, "5 eV": 9.7}, "colour_CIELAB": {"L*": 79, "a*": -2, "b*": 3, "C*": 3}, "sunlight_absorbed_by_an_opaque_piece_percent": 43, "daylight_through_a_10_nm_film_percent": 19, "width_of_hyperbolic_range_eV": 0.0, "absorption_of_a_small_sphere_in_water_um2_per_um3": {"400 to 700 nm": 13, "700 to 1350 nm": 4.8}, "mean_interband_ε2_from_800_to_2500_nm": 34}, "ground_state": {"method": "r²SCAN", "program": "dft", "energy_above_hull_meV_per_atom": 83, "magnetic_order": "none"}, "notes_on_the_results": {"notes": ["The free electrons' plasma energy is 3.53 eV (3.5 across c and 3.6 along c). The mean ε₁ first rises through zero at 1.02 eV, but with an ε₂ of 25 that is too damped to count as a plasmon. The lowest zero that is sharp, or has little loss, is the plasmon at 19.31 eV.", "Up to 8 eV, the mean ε₂ of the transitions between bands has local peaks of 32 at 1.4 eV and 9.5 at 7.3 eV. It is already over 1 at 0.3 eV, the lowest energy that is looked at, so no onset is given. A clear window, in which it stays under 1 just above the plasmon, is looked for only where the plasmon lies under 5 eV.", "The absorption of a small sphere of it in water has no strong, clear peak between 0.5 and 5 eV, but rises to 52 μm² per μm³ by 5 eV. The sphere's plasmon needs ε₁ near −3.5 and a small ε₂.", "From 5.58 eV to 5.89 eV, ε₁ is negative for one polarisation and positive for another, and that is the widest of several such stretches. But to count as hyperbolic it has to be larger in size than ε₂ in both, and no such range is 0.05 eV wide. Within that stretch it comes nearest at 5.76 eV, where ε is −0.47 + 8.2i across c and 0.26 + 9.1i along c."]}, "run_times": {"this_property": ["r²SCAN single point with independent-particle optics (8 atoms, 500 k-points, 127 bands, k·p interpolation between the k-points): 1.8 min on 4 vCPUs (Intel Xeon)."]}}